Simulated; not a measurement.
{"material": "amorphous Si₅₆Mg₄₄ oxynitride with 48% N", "nominal_atomic_percent": {"Mg": 19.49, "N": 26.74, "O": 28.97, "Si": 24.8}, "how_its_cells_were_made": "The learned potential PET-MAD-S 1.6 cooled 6 melts of about 98 atoms (starting temperature 3700 to 4000 K) at 82 to 88 K/ps, with its pressure corrected to DFT's, to 45% of their starting temperature, and then to 300 K in a few ps. VASP, in r²SCAN+rVV10 without spin, then relaxed each glass's atoms and volume at 0 K. Springs kept the hot anions from pairing. So fast a quench leaves more disorder than a real glass has, and the composition may really crystallise or unmix.", "cell": "Number 4 of 6. One cell's values scatter about the glass's.", "atoms_in_the_cell": {"Mg": 19, "N": 26, "O": 28, "Si": 24}, "structure": {"method": "A learned potential's quench, last relaxed in r²SCAN+rVV10 by our DFT code.", "cubic_cell_side_angstrom": 10.323, "positions_angstrom": {"Mg": [[8.71, 0.69, 7.08], [1.26, 4.24, 4.12], [8.44, 3.19, 4.95], [8.65, 6.21, 9.51], [4.69, 1.79, 0.07], [10.14, 9.76, 4.31], [9.52, 8.13, 6.75], [2.14, 6.42, 1.53], [8.14, 3.21, 10.28], [5.34, 6.1, 1.34], [1.39, 1.4, 9.54], [4.37, 9.69, 8.13], [7.37, 5.74, 4.07], [1.3, 7.25, 4.41], [4.82, 7.99, 3.4], [6.27, 5.89, 6.74], [8.26, 1.03, 2.31], [3.02, 9.94, 4.25], [3.71, 4.54, 6.7]], "N": [[7.18, 1.89, 6.35], [4.68, 5.79, 5.37], [7.85, 9.69, 8.42], [3.79, 9.46, 2.04], [5.93, 4.68, 3.1], [1.38, 9.04, 3.35], [6.83, 1.99, 9.14], [1.96, 7.08, 8.86], [5.4, 10.16, 10.01], [4.72, 1.84, 4.78], [4.42, 7.64, 7.5], [0.01, 3.97, 5.85], [3.77, 6.36, 2.67], [4.79, 2.4, 1.96], [3.98, 5.32, 9.18], [6.12, 4.41, 0.36], [6.11, 8.06, 1.71], [9.84, 6.24, 7.68], [2.29, 9.95, 8.64], [0.55, 1.53, 7.43], [1.56, 4.37, 8.14], [2.15, 6.32, 6.19], [9.46, 4.93, 0.79], [5.55, 3.93, 7.65], [2.63, 2.95, 6.2], [8.63, 7.88, 0.37]], "O": [[8.34, 6.69, 2.61], [3.04, 2.63, 9.62], [0.71, 5.88, 2.86], [1.63, 8.36, 0.68], [3.66, 8.29, 4.94], [10.28, 2.62, 10.16], [1.85, 4.68, 0.45], [2.84, 0.32, 6.14], [7.49, 2.66, 1.62], [6.75, 7.55, 4.66], [7.49, 1.74, 3.91], [2.48, 1.53, 3.44], [1.47, 0.59, 1.24], [8.22, 0.19, 0.41], [8.57, 9.48, 5.54], [6.79, 5.99, 8.69], [0.66, 9.35, 6.29], [7.88, 5.1, 5.9], [0.93, 3.15, 2.21], [8.15, 9.23, 3.01], [4.22, 7.74, 10.25], [4.77, 1.33, 7.42], [8.94, 4.46, 3.51], [6.14, 10.01, 4.72], [3.29, 3.94, 3.73], [9.77, 6.8, 5.17], [10.28, 9.08, 9.06], [10.08, 1.12, 3.28]], "Si": [[5.71, 4.81, 9.11], [4.93, 8.98, 0.85], [1.1, 1.55, 2.53], [6.17, 2.38, 7.63], [8.79, 9.21, 9.75], [2.68, 4.19, 9.41], [7.79, 8.02, 1.8], [6.96, 0.36, 9.52], [1.25, 6.05, 7.66], [9.46, 5.49, 2.41], [1.1, 3.13, 6.93], [6.12, 3.5, 1.85], [1.5, 8.63, 9.37], [3.72, 1.73, 6.18], [4.42, 5.24, 3.73], [0.42, 3.86, 0.75], [3.71, 7.09, 6.01], [2.1, 9.39, 1.89], [3.71, 6.98, 8.88], [1.5, 0.11, 7.15], [9.47, 5.48, 6.13], [6.38, 1.32, 4.95], [7.39, 9.0, 4.53], [3.92, 2.44, 3.36]]}}, "density": {"method": "The volume that VASP's r²SCAN+rVV10 gave after the learned potential's quench.", "known_error": "It was 4% from the measured density (root mean square) in 45 oxide glasses and dense films.", "g_per_cm3": 2.94}, "thermal_conductivity": {"method": "Calculated by the harmonic theory of Allen and Feldman, in r²SCAN+rVV10 without spin, by our plane-wave PAW DFT code. That relaxed the cell's atoms again at its volume, to 0.003 eV/Å, and found its force constants by perturbation theory, at 500 eV and Γ. They were interpolated to 4×4×4 wavevectors, with the long-ranged forces of the Born charges. A mode's diffusivity sums its couplings to the others by the heat flux, and we gave that sum's delta function a Gaussian's standard deviation of 1.5 meV, which is four spacings of the lower half of the modes. The modes have Bose–Einstein statistics, and the structure is frozen at every temperature. Anharmonicity, the long free paths of sound waves, any electrons' heat and a film's interfaces are left out.", "known_error": "It usually reads low, and it failed its check on films. For about 55 bulk oxide glasses at room temperature, it gave a median 0.8 of the measured value, and 0.65 to 1.1 for eight in ten. About a quarter of those were measured as diffusivities, which we multiplied by our own heat capacities. For 19 oxide and nitride films the median was 0.8 too, but that range was 0.5 to 1.6, and it predicted the changes between one laboratory's films no better than assuming none. In–Zn and In–Ga–Zn oxides read 0.45 to 0.75, and no oxide of Hf or Zr could be checked. Other temperatures are nearly unchecked, and the cold values can be much lower still, as Si₃N₄'s was at 100 K.", "at_300_k_w_per_m_k": 1.26, "along_x_y_and_z_at_300_k_w_per_m_k": [1.19, 1.3, 1.29], "by_temperature_w_per_m_k": {"100 K": 0.543, "150 K": 0.823, "200 K": 1.02, "250 K": 1.16, "300 K": 1.26, "400 K": 1.39, "500 K": 1.47, "600 K": 1.52}}, "dielectric_response": {"method": "Perturbation theory in r²SCAN+rVV10 by our DFT code, on a shifted 2×2×2 mesh, with the ions' part from the harmonic modes at Γ. One soft mode can dominate that part in a cell.", "known_error": "These weren't themselves checked against measurements. In 356 oxide cells both constants were a median 2% above those of a method in VASP, whose static constant erred by about 25% against measured oxides. That one was 1.6 to 1.8 times too high for five of nine films with much La or Zr, and only 0.4 to 0.6 of the four highest measured constants, those of Nb₂O₅, SrTa₂O₆, LaLuO₃ and a bismuth borate.", "electronic_dielectric_constant": 3.32, "static_dielectric_constant": 10.4, "mean_born_charges_e": {"Mg": 2.09, "N": -2.26, "O": -1.94, "Si": 3.06}}, "run_times": ["r²SCAN+rVV10 relaxation, perturbation theory with a field and Allen–Feldman sums in our DFT code (97 atoms): 425 s on 16 vCPUs (AMD EPYC)."]}